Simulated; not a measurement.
{"formula": "LaPd6Sn", "space_group": "P4/mmm", "property": "electric field gradients and quadrupole couplings", "method": {"name": "r²SCAN", "program": "our DFT code", "known_error": "In our tests on 74 crystals, 83 quadrupole couplings of various elements lay typically 10% from the measured ones, and within 25% four times in five, though small ones can be far off."}, "notes": ["The gradients are for atoms at rest. Vzz is the tensor's principal value of largest size. A coupling is the size of eQVzz/h, for the isotope's tabulated quadrupole moment Q (Stone, IAEA, INDC(NDS)-0833, 2021). A site's number counts its element's sites in the structure's order.", "Spin–orbit coupling is left out, which can move the gradients at and beside Sn. In our tests it moved some heavy elements' by next to nothing, and Bi's in Bi₂Se₃ by over half."], "caution": "Some of these results are doubtful; see the notes after them.", "structure": {"cell": {"a": 4.147, "c": 8.06}, "sites": [["La", "1a", 0, 0, 0], ["Pd", "1c", 0.5, 0.5, 0], ["Pd", "1d", 0.5, 0.5, 0.5], ["Pd", "4i", 0, 0.5, 0.2669], ["Sn", "1b", 0, 0, 0.5]], "relaxed_in": "r²SCAN", "starting_structure": "a calculated one from the Alexandria database"}, "values": {"sites": {"La": {"Vzz_1e21_V_per_m2": -0.74, "asymmetry": 0.0, "Vzz_axis": "along c", "isotope": "139La", "quadrupole_coupling_size_MHz": 3.68, "highest_NQR_line_MHz": 0.789}, "Pd1": {"Vzz_1e21_V_per_m2": -14.1, "asymmetry": 0.0, "isotope": "105Pd", "quadrupole_coupling_size_MHz": 225, "highest_NQR_line_MHz": 67.6}, "Pd2": {"Vzz_1e21_V_per_m2": -8.22, "asymmetry": 0.0, "isotope": "105Pd", "quadrupole_coupling_size_MHz": 131, "highest_NQR_line_MHz": 39.4}, "Pd3": {"Vzz_1e21_V_per_m2": -10.0, "asymmetry": 0.09, "isotope": "105Pd", "quadrupole_coupling_size_MHz": 160, "highest_NQR_line_MHz": 48.0}, "Sn": {"Vzz_1e21_V_per_m2": -4.73, "asymmetry": 0.0}}}, "ground_state": {"method": "r²SCAN", "program": "our DFT code", "energy_above_hull_meV_per_atom": 24, "magnetic_order": "none"}, "notes_on_the_results": {"notes": ["The gradient at Pd1, Pd2 and Pd3 is what is left of large parts that cancel. In our repeats of gradients over 0.3 × 10²¹ V/m² that passed our other checks, our DFT code's and VASP's sizes differed by over a quarter at 3 of 36 sites of Pd and 12 of 55 of Pt.", "At Pd1, Pd2, Pd3 and Sn, a coarser mesh of k-points may change the gradient by up to a quarter, or by 0.04 × 10²¹ V/m² where it is small."]}, "run_times": {"this_property": ["Our DFT code, r²SCAN single point with electric field gradients (8 atoms, 2,744 k-points): 16 s on 16 vCPUs (AMD EPYC).", "Our DFT code, r²SCAN single point with electric field gradients (8 atoms, 1,352 k-points): 31 s on 4 vCPUs (AMD EPYC).", "Together these used 6.3 vCPU-minutes."]}}